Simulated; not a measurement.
{"formula": "TlInBi", "space_group": "P-6m2", "property": "relaxed structure and formation energy", "method": {"name": "r²SCAN+rVV10", "program": "dft"}, "notes": ["A learned potential took the relaxation's first steps, and DFT finished it. No distortion of lower symmetry was looked for, except any that an order of spins or orbitals brings, so the crystal may be unstable against one.", "The values with spin–orbit coupling rest on a further run, with no atom moved. All the others leave it out.", "The hull is built from a list of measured and predicted phases of these elements, in the same method. Most of those were relaxed by a learned potential and then loosely by DFT, which in a few left the potential's cell as it was.", "Without spin–orbit coupling, which lowers free atoms of Tl, Pb, Bi and Po, the cohesive energy is too high.", "The states at the Fermi level are averaged over about 0.1 eV.", "The formation energy is relative to hcp Tl, fcc In and rhombohedral Bi."], "structure": {"cell": {"a": 5.558, "c": 3.283}, "sites": [["Tl", "1a", 0, 0, 0], ["In", "1d", "1/3", "2/3", 0.5], ["Bi", "1f", "2/3", "1/3", 0.5]], "relaxed_in": "r²SCAN+rVV10", "before_relaxation": {"source": "a calculated one, made by putting other elements into a structure from the Materials Project or the Crystallography Open Database and relaxing it with the learned potential PET-OMat", "space_group": "P-6m2", "cell": {"a": 5.661, "c": 3.344}, "sites": [["Tl", "1a", 0, 0, 0], ["In", "1d", "1/3", "2/3", 0.5], ["Bi", "1f", "2/3", "1/3", 0.5]]}}, "values": {"formation_energy_eV_per_atom": -0.008, "energy_above_hull_meV_per_atom": 30, "cohesive_energy_eV_per_atom": 2.52, "band_gap_eV": 0.0, "states_at_fermi_level_per_eV_per_atom": 0.44, "unenhanced_sommerfeld_coefficient_mJ_per_K2_per_mol_of_atoms": 1.05, "density_g_per_cm3": 9.98, "volume_Å3_per_atom": 29.28, "magnetic_order": "none", "formation_energy_with_spin_orbit_eV_per_atom": 0.001, "band_gap_with_spin_orbit_eV": 0.0, "states_at_fermi_level_with_spin_orbit_per_eV_per_atom": 0.44, "dimensions_of_bonding": 3, "is_polar": false, "nearest_neighbours_Å": {"In–Bi": 3.21, "Tl–Tl": 3.28}, "neighbours": {"Tl": "2 Tl at 3.28 Å, 6 In at 3.60 Å and 6 Bi at 3.60 Å", "In": "3 Bi at 3.21 Å, 2 In at 3.28 Å and 6 Tl at 3.60 Å", "Bi": "3 In at 3.21 Å, 2 Bi at 3.28 Å and 6 Tl at 3.60 Å"}, "lowest_mixture_of_other_formulas": [{"formula": "InBi", "space_group": "F-43m", "share_of_atoms": 0.462, "formation_energy_eV_per_atom": -0.04, "structure_is_from": "the Materials Project"}, {"formula": "Tl3Bi", "space_group": "P6_3/mmc", "share_of_atoms": 0.41, "formation_energy_eV_per_atom": -0.031, "structure_is_from": "the Materials Project"}, {"formula": "TlIn4", "space_group": "C2/m", "share_of_atoms": 0.128, "formation_energy_eV_per_atom": -0.008, "structure_is_by_analogy": true}], "energy_above_that_mixture_meV_per_atom": 25}, "notes_on_the_results": {"notes": ["The crystal lies 30 meV per atom above another structure of this formula, one from Alexandria in space group Pnma. That structure has a formation energy of −0.037 eV per atom and 30.5 Å³ per atom, and is listed with 12 atoms in its primitive cell. On its own mesh of k-points, that structure's gap is zero in r²SCAN+rVV10.", "The InBi in the mixture lies 13 meV per atom below a measured form, which is in space group P4/nmm (COD 9008957).", "No moments survive from a start with parallel spins."], "on_the_method": {"known_error": "On compounds with a large volume per atom in our tests, it missed measured formation enthalpies by 0.06 eV per atom and volumes by 1.7% on average. Its competing phases and elements may have used any of our builds. Put on one zero, their energies agreed within 0.13 meV per atom in nine of ten, but about one magnetic run in fifty ended in another state."}}, "run_times": {"relaxation_and_ground_state": ["r²SCAN+rVV10 single point, 3 runs (3 atoms): from 8 s (539 k-points, light settings) to 12 s (539 k-points, spin-polarised, light settings) on 4 vCPUs (Intel Xeon), summing to 30 s.", "r²SCAN+rVV10 relaxation (3 atoms, 539 k-points, 6 steps): 16 s on 4 vCPUs (Intel Xeon).", "r²SCAN+rVV10 relaxation (3 atoms, 2,880 k-points, 5 steps): 18 s on 16 vCPUs (Intel Xeon).", "r²SCAN+rVV10 single point with band energies (3 atoms, 588 k-points, bands at 209 k-points): 15 s on 4 vCPUs (Intel Xeon).", "r²SCAN+rVV10 single point with density of states (3 atoms, 2,178 k-points): 26 s on 4 vCPUs (Intel Xeon).", "r²SCAN+rVV10+SOC single point with density of states (3 atoms, 2,178 k-points): 18 s on 16 vCPUs (Intel Xeon).", "Together these used 15 vCPU-minutes."]}}